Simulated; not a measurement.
{"formula": "Hf3TiZn4", "space_group": "P4/mmm", "property": "magnetic ground state among collinear orders", "method": {"name": "r²SCAN", "program": "dft", "known_error": "On metals with no moment on V to Ni or in an f shell in our tests, it told rightly whether a magnet has a net moment or is an antiferromagnet in 4 of 7, gave moments to 7 of 18 that have no magnetic order, and made weak magnets' moments several times too large. Its competing phases and elements may have used any of our builds. Put on one zero, their energies agreed within 0.13 meV per atom in nine of ten, but about one magnetic run in fifty ended in another state."}, "notes": ["The moments are spins alone, and a site's is that within a sphere whose radius is about 0.4 of its atom's shortest bond.", "The values with spin–orbit coupling rest on a further run, with no atom moved and the spins started along c. All the others leave it out."], "caution": "Some of these results are doubtful; see the notes after them.", "values": {"magnetic_order": "antiferromagnetic", "kind_of_order_is_decided_in_this_method": false, "net_moment_μB_per_formula_unit": 0.0, "site_moments_μB": {"Ti": [0.29, -0.29]}, "with_spin_orbit": {"sizes_of_spin_moments_μB": {"Ti": 0.3}}, "without_it_on_the_same_k_points": {"sizes_of_spin_moments_μB": {"Ti": 0.32}}, "list_of_orders": [{"order": "the ground state's order (spins opposed in half of the Ti–Ti pairs at 3.24 Å and all at 12.99 Å)", "energy_meV_per_magnetic_atom": -2.1}, {"order": "spins opposed in half of the Ti–Ti pairs at 3.24 Å and none at 12.99 Å", "energy_meV_per_magnetic_atom": -1.7}, {"order": "no moments", "energy_meV_per_magnetic_atom": 0}]}, "structure": {"cell": {"a": 3.239, "c": 12.986}, "sites": [["Hf", "1a", 0, 0, 0], ["Hf", "2g", 0, 0, 0.2567], ["Ti", "1b", 0, 0, 0.5], ["Zn", "2h", 0.5, 0.5, 0.1286], ["Zn", "2h", 0.5, 0.5, 0.3875]], "relaxed_in": "r²SCAN", "starting_structure": "a calculated one from the Alexandria database"}, "ground_state": {"method": "r²SCAN", "program": "dft", "energy_above_hull_meV_per_atom": 20}, "notes_on_the_results": {"notes": ["By their coarse meshes of k-points, the list's energies can be several meV off.", "The magnetic order is undecided, since the lowest states are too close to rank with confidence. The values are for one of them. Spins are opposed in half of the Ti–Ti pairs at 3.24 Å and in all at 4.58 Å. The spins form alternating (101) layers, 3.1 Å apart. Only some starts reach its moments, and DFT often gives such a metal moments that the real one lacks, so this one's may not be real.", "This is the lowest state found from eight collinear starts. The list's distances and energies, per Ti, are from rougher runs with fewer k-points, on the structure relaxed from parallel spins. With the full k-points, and relaxed only where that promised a gain, this state lies 0.5 meV per Ti below the state without moments. Relaxing this order promised next to no gain, so its structure is the one to which the parallel start relaxed."]}}